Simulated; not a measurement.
{"formula": "La3Ga8Al3", "space_group": "Immm", "property": "optical response and colour of a metal", "method": {"name": "r²SCAN", "program": "dft", "known_error": "In our tests on 21 metals, its reflectance near 633 nm missed the measured one by 4 percentage points in the median, but by 19 to 28 in copper, TiN and AuAl₂, and in an earlier test by 38 in VN."}, "notes": ["The spectrum is that of independent particles, without local fields or spin–orbit coupling. The free electrons' damping isn't calculated, but taken as 0.1 eV. The transitions between bands are smeared by 0.1 eV, and their lifetimes, which would smooth peaks and dips, are left out.", "A reflectance is a flat surface's at normal incidence, and the colour is that of its mirror reflection in daylight. They and ε are means over polarisations. The film is free-standing and has that mean ε, and the sunlight is AM1.5G. The sphere is far smaller than the wavelength, and a value for a range is a mean over photon energy.", "r²SCAN misplaces the f levels of La, so the transitions from or to them are unreliable.", "The lowest plasmon is taken as the first energy at which ε₁ rises through zero with an ε₂ under 2, or under 5 if that zero is sharp. The strongest peak of energy loss can lie far higher. Over 8 eV ε₁ often grazes zero, so the plasmon can be many eV wide, and another zero could have counted. Its energy hasn't been tested against measurement."], "values": {"unscreened_plasma_energy_of_free_electrons_eV": 3.88, "least_unscreened_plasma_energy_over_polarisations_eV": 3.47, "polarisation_of_plasmon_and_onset": "along c", "lowest_plasmon_eV": 13.71, "interband_onset_eV": null, "reflectance_percent": {"450 nm": 63, "550 nm": 63, "633 nm": 66, "650 nm": 66}, "permittivity_at_633_nm": {"ε1": -9.2, "ε2": 28}, "interband_ε2": {"0.5 eV": 107, "0.75 eV": 75, "1 eV": 60, "1.25 eV": 47, "1.5 eV": 39, "2 eV": 27, "3 eV": 18, "5 eV": 6.5}, "plasmonic_quality_−ε1/ε2_at_633_nm": 0.33, "colour_CIELAB": {"L*": 84, "a*": 1, "b*": 0, "C*": 1}, "sunlight_absorbed_by_an_opaque_piece_percent": 32, "daylight_through_a_10_nm_film_percent": 16, "width_of_hyperbolic_range_eV": 0.0, "absorption_of_a_small_sphere_in_water_um2_per_um3": {"400 to 700 nm": 11, "700 to 1350 nm": 3.3}, "mean_interband_ε2_from_800_to_2500_nm": 62}, "structure": {"cell": {"a": 4.348, "b": 9.934, "c": 13.181}, "sites": [["La", "2a", 0, 0, 0], ["La", "4i", 0, 0, 0.3153], ["Ga", "8l", 0, 0.2745, 0.1387], ["Ga", "8l", 0, 0.3683, 0.3351], ["Al", "2d", 0.5, 0, 0.5], ["Al", "4h", 0, 0.2175, 0.5]], "relaxed_in": "r²SCAN", "starting_structure": "a calculated one from the Alexandria database"}, "ground_state": {"method": "r²SCAN", "program": "dft", "energy_above_hull_meV_per_atom": 44, "magnetic_order": "none"}, "notes_on_the_results": {"notes": ["The free electrons' plasma energy is 3.88 eV (3.5 along a, 3.9 along b and 4.2 along c). The plasmon is given for light polarised along c, where the crystal conducts best. With the transitions between bands, the lowest plasmon lies at 13.71 eV, where that polarisation's ε₁ rises through zero and ε₂, with the free electrons' part, is 0.20.", "For light polarised along c, the ε₂ of the transitions between bands is already over 1 at 0.3 eV, the lowest energy that is looked at, so no onset is given. A clear window, in which it stays under 1 just above the plasmon, is looked for only where the plasmon lies under 5 eV.", "At 633 nm, depending on the polarisation, it reflects 63% along a, 67% along b and 67% along c, a contrast of 4 points.", "The absorption of a small sphere of it in water has no strong, clear peak between 0.5 and 5 eV, but rises to 71 μm² per μm³ by 5 eV. The sphere's plasmon needs ε₁ near −3.5 and a small ε₂."]}, "run_times": {"this_property": ["r²SCAN single point with independent-particle optics (14 atoms, 288 k-points, 144-point k-mesh for the optics, 193 bands, k·p interpolation between the k-points): 62 s on 16 vCPUs (AMD EPYC)."]}}